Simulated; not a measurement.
{"formula": "La2SiO5", "space_group": "C2/c", "property": "point defect", "of": {"defect": "interstitial H"}, "method": {"name": "HSE06 supercell at one k-point, with the atoms held where r²SCAN left them after a search in PBEsol, and corrected for its size", "program": "VASP 6.6.1, with our DFT code for the band gap and the permittivities, and pydefect 0.10.1 for the correction", "known_error": "Hydrogen's levels were 0.09 eV from measured ones on average in eight semiconductors, though in wide gaps it came out deep where a shallow state is also seen."}, "notes": ["Charges from +1 to −1 were calculated, in a supercell of 96 atoms whose images lie 11.1 Å apart. There, at one mean-value k-point, away from Γ, VASP relaxed eleven defect structures with PBEsol, and then, with r²SCAN, the best at each charge that the defect held. A relaxation stops, often at its first step in the second functional, once it is predicted to gain under 4 meV more in the first or 8 meV in the second, and that gain is counted. One that runs out of steps may have up to 50 meV left. The size correction (after Kumagai and Oba) uses a static permittivity of 13 to 22 by axis.", "Only its likeliest places were calculated, so a lower one may have been missed. Only the nearest neighbours are listed, so longer bonds may be left out.", "The remaining notes are on the crystal's structure and ground state.", "The gap in r²SCAN is typically 20 to 30% too narrow, by our tests."], "caution": "Some of these results are doubtful; see the notes after them.", "structure": {"cell": {"a": 14.846, "b": 7.052, "c": 11.072, "beta": 121.6}, "sites": [["La", "8f", 0.0369, 0.2495, 0.4628], ["La", "8f", 0.1461, 0.1235, 0.8313], ["Si", "8f", 0.1787, 0.4153, 0.3126], ["O", "8f", 0.0167, 0.0891, 0.8947], ["O", "8f", 0.0964, 0.5143, 0.1589], ["O", "8f", 0.118, 0.2203, 0.3124], ["O", "8f", 0.1913, 0.4448, 0.9386], ["O", "8f", 0.2067, 0.13, 0.6649]], "relaxed_in": "r²SCAN", "starting_structure": "a calculated one from the Alexandria database"}, "values": {"host_band_gap_eV": 6.28, "stable_charges": [1, -1], "transition_levels": [{"charges": "+1/-1", "above_valence_band_eV": 4.12, "below_conduction_band_eV": 2.16}]}, "ground_state": {"method": "r²SCAN", "program": "our DFT code", "energy_above_hull_meV_per_atom": 23, "magnetic_order": "none"}, "notes_on_the_results": {"notes": ["VASP then ran HSE06 on four of the defect's structures and on the perfect cell, with the atoms held. Those are the states that were stable in r²SCAN or might become so, and the hybrid hasn't tested any other charge. The valence-band top is the perfect cell's highest level, moved by r²SCAN's step from its k-point to the true top, and the gap of 6.3 eV is HSE06's by our DFT code.", "As the Fermi level rises through the gap, the defect's charge goes from +1 to −1. (+1/−1) lies 4.12 eV above the valence-band top and 2.16 eV below the conduction-band bottom. It takes more than one electron at once (negative U), and there the charge 0 lies 1.57 eV higher.", "Counting from the valence-band top, the study from r²SCAN's energies, in the same gap, has (+1/−1) at 4.02 eV.", "At a charge of +1, it has 1 O at 0.98 Å. At a charge of −1, it has 3 La at 2.47 to 2.64 Å, 7 O at 2.56 to 2.88 Å and 2 Si at 2.81 to 2.98 Å.", "Much of the conduction-band bottom lies on La, whose 4f levels r²SCAN misplaces, so the defect's levels are less sure than usual.", "HSE06 often makes so wide a gap too narrow, by a few tenths of an eV or, in the widest, by over 2 eV, so levels may lie further from one edge or both than is given, and one just inside the true gap may be missed.", "The remaining notes are on the crystal's structure and ground state.", "The crystal lies 23 meV per atom above another structure of this formula, one from the Materials Project in space group P2_1/c."]}, "run_times": {"this_property": ["Our DFT code, r²SCAN single point (32 atoms, 24 k-points): 18 s on 4 vCPUs (AMD EPYC).", "Our DFT code, HSE06 single point with band energies (32 atoms, 12 k-points, bands at 1 k-point): 3.1 min on 16 vCPUs (AMD EPYC).", "Our DFT code, r²SCAN single point with band energies (32 atoms, 45 k-points, bands at 4 k-points): 12 s on 16 vCPUs (AMD EPYC).", "Our DFT code, r²SCAN DFPT Γ-point phonons, permittivity and Born charges with their ground state (32 atoms, 24 k-points, further k-points of its own for the field's response): 1.7 min on 16 vCPUs (AMD EPYC).", "pydefect, finite-size charge corrections, 21 runs: 2 to 5 s each on 4 vCPUs (AMD EPYC), summing to 57 s.", "Its runs, timed or not, include those on the perfect crystal, and the semilocal search for the defect's structures."]}}